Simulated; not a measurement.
{"material": "amorphous BaO on GaN", "family": "amorphous insulators on GaN and silicon carbide", "design": {"channel": "GaN", "host": "Ba", "guest": null, "share": 0.5, "nitrogen": 0}, "what": "one periodic stack of amorphous BaO and GaN(0001), with two interfaces", "formula": "Ba47Ga120H18N120O56", "method": "Quenched from the melt with the learned potential PET-MAD, and partly relaxed in r²SCAN with the channel's inner planes held. The barriers use this stack's line-up, HSE06 edges for the channel, and dielectric-dependent PBE0 edges for the vibrating glass. The channel is two mirrored halves, whose backs are capped with hydrogen and face each other across a gap.", "check_against_measurements": {"summary": "Barriers for holes were compared with 18 photoemission values from three groups, mostly of simple oxides on GaN. A change of insulator within one group's values was 0.63 eV off, against 1.03 eV for predicting no change, but among the metal oxides alone it was hardly better than predicting no change. Barriers for electrons failed the same check (1.6 eV off, no better than no change), and oxynitrides, the interface's own dipole and the other properties are unchecked.", "properties": {"barrier for holes": {"bar": "missed, with an error in a change of 0.63 eV, where 0.5 was allowed and predicting no change gives 1.03", "least_change_taken_as_resolved": "0.65 eV"}}, "failed": {"barrier for electrons": "an error in a change of 1.63 eV, against a bar of 0.50 and 1.60 for predicting no change"}}, "known_limit": "Against 12 measured cases on GaN and SiC, ten of this method's conduction edges were within about 0.8 eV, as often high as low. MgO's was about 3 eV too low, and that of an oxide of Al and Ti 1.5 eV too high. So a change in the barrier for electrons between insulators was no better than predicting none.", "caveats": ["By our own rule, a cell is partly crystallised if its cations' strongest Bragg peak is over half a perfect crystal's. Glassy ones have 0.15 to 0.4 of it, and some lie between.", "The hybrid's gaps of these glasses can miss those of real films by about 2 eV either way. Silica's is 9.9 eV against a measured 8.9 (Afanas'ev and Stesmans, 2000), and MgO's barriers on GaN are 2.3 eV for holes and 0.1 for electrons, against a measured 1.2 and 2.8 (Supardan and colleagues, 2019)."], "quench_ps": 13.8, "partly_crystallised": false, "strongest_bragg_peak_of_the_cations": 0.495, "barriers_ev": {"electrons": 0.412, "holes": 0.13}, "r2scan_gap_at_one_k_point_ev": 1.939, "largest_force_left_ev_angstrom": 0.087, "structure_from_learned_potential": {"lattice_angstrom": [[9.567, 5.524, 0.0], [-9.567, 5.524, 0.0], [0.0, 0.0, 54.031]], "sites_fractional": [["Ga", 0.0244, 0.5145, 0.5191], ["Ga", 0.1647, 0.8431, 0.5195], ["Ga", 0.976, 0.9844, 0.5167], ["Ga", 0.1607, 0.3336, 0.5144], ["Ga", 0.3181, 0.6525, 0.5196], ["Ga", 0.3322, 0.175, 0.5225], ["Ga", 0.5069, 0.5077, 0.5202], ["Ga", 0.6775, 0.8252, 0.518], ["Ga", 0.4969, 0.9965, 0.5228], ["Ga", 0.6767, 0.3429, 0.5228], ["Ga", 0.841, 0.6863, 0.5164], ["Ga", 0.8309, 0.1636, 0.5207], ["N", 0.1746, 0.6834, 0.5057], ["N", 0.3362, 0.0089, 0.5093], ["N", 0.1547, 0.1604, 0.5092], ["N", 0.333, 0.4954, 0.5071], ["N", 0.4991, 0.8238, 0.5109], ["N", 0.5041, 0.3377, 0.5095], ["N", 0.6672, 0.6611, 0.5045], ["N", 0.8238, 0.0019, 0.505], ["N", 0.6651, 0.1684, 0.5098], ["N", 0.8476, 0.513, 0.5101], ["N", 0.0057, 0.841, 0.5042], ["N", 0.9948, 0.335, 0.5071], ["Ga", 0.1675, 0.6692, 0.4704], ["Ga", 0.3342, 0.0014, 0.4725], ["Ga", 0.1661, 0.1644, 0.4713], ["Ga", 0.3352, 0.501, 0.4706], ["Ga", 0.5, 0.8328, 0.4725], ["Ga", 0.5011, 0.3338, 0.4726], ["Ga", 0.6662, 0.6658, 0.4696], ["Ga", 0.8321, 0.0007, 0.4699], ["Ga", 0.6658, 0.1667, 0.4728], ["Ga", 0.8346, 0.501, 0.4722], ["Ga", 0.0013, 0.8338, 0.4693], ["Ga", 0.9973, 0.3328, 0.4706], ["N", 0.0, 0.5, 0.4594], ["N", 0.1667, 0.8333, 0.4594], ["N", 0.0, 0.0, 0.4594], ["N", 0.1667, 0.3333, 0.4594], ["N", 0.3333, 0.6667, 0.4594], ["N", 0.3333, 0.1667, 0.4594], ["N", 0.5, 0.5, 0.4594], ["N", 0.6667, 0.8333, 0.4594], ["N", 0.5, 0.0, 0.4594], ["N", 0.6667, 0.3333, 0.4594], ["N", 0.8333, 0.6667, 0.4594], ["N", 0.8333, 0.1667, 0.4594], ["Ga", 0.0, 0.5, 0.4232], ["Ga", 0.1667, 0.8333, 0.4232], ["Ga", 0.0, 0.0, 0.4232], ["Ga", 0.1667, 0.3333, 0.4232], ["Ga", 0.3333, 0.6667, 0.4232], ["Ga", 0.3333, 0.1667, 0.4232], ["Ga", 0.5, 0.5, 0.4232], ["Ga", 0.6667, 0.8333, 0.4232], ["Ga", 0.5, 0.0, 0.4232], ["Ga", 0.6667, 0.3333, 0.4232], ["Ga", 0.8333, 0.6667, 0.4232], ["Ga", 0.8333, 0.1667, 0.4232], ["N", 0.1667, 0.6667, 0.4113], ["N", 0.3333, 1.0, 0.4113], ["N", 0.1667, 0.1667, 0.4113], ["N", 0.3333, 0.5, 0.4113], ["N", 0.5, 0.8333, 0.4113], ["N", 0.5, 0.3333, 0.4113], ["N", 0.6667, 0.6667, 0.4113], ["N", 0.8333, 1.0, 0.4113], ["N", 0.6667, 0.1667, 0.4113], ["N", 0.8333, 0.5, 0.4113], ["N", 0.0, 0.8333, 0.4113], ["N", 1.0, 0.3333, 0.4113], ["Ga", 0.1667, 0.6667, 0.3751], ["Ga", 0.3333, 1.0, 0.3751], ["Ga", 0.1667, 0.1667, 0.3751], ["Ga", 0.3333, 0.5, 0.3751], ["Ga", 0.5, 0.8333, 0.3751], ["Ga", 0.5, 0.3333, 0.3751], ["Ga", 0.6667, 0.6667, 0.3751], ["Ga", 0.8333, 1.0, 0.3751], ["Ga", 0.6667, 0.1667, 0.3751], ["Ga", 0.8333, 0.5, 0.3751], ["Ga", 0.0, 0.8333, 0.3751], ["Ga", 1.0, 0.3333, 0.3751], ["N", 0.0, 0.5, 0.3632], ["N", 0.1667, 0.8333, 0.3632], ["N", 0.0, 0.0, 0.3632], ["N", 0.1667, 0.3333, 0.3632], ["N", 0.3333, 0.6667, 0.3632], ["N", 0.3333, 0.1667, 0.3632], ["N", 0.5, 0.5, 0.3632], ["N", 0.6667, 0.8333, 0.3632], ["N", 0.5, 0.0, 0.3632], ["N", 0.6667, 0.3333, 0.3632], ["N", 0.8333, 0.6667, 0.3632], ["N", 0.8333, 0.1667, 0.3632], ["Ga", 0.0, 0.5, 0.327], ["Ga", 0.1667, 0.8333, 0.327], ["Ga", 0.0, 0.0, 0.327], ["Ga", 0.1667, 0.3333, 0.327], ["Ga", 0.3333, 0.6667, 0.327], ["Ga", 0.3333, 0.1667, 0.327], ["Ga", 0.5, 0.5, 0.327], ["Ga", 0.6667, 0.8333, 0.327], ["Ga", 0.5, 0.0, 0.327], ["Ga", 0.6667, 0.3333, 0.327], ["Ga", 0.8333, 0.6667, 0.327], ["Ga", 0.8333, 0.1667, 0.327], ["N", 0.1667, 0.6667, 0.3152], ["N", 0.3333, 1.0, 0.3152], ["N", 0.1667, 0.1667, 0.3152], ["N", 0.3333, 0.5, 0.3152], ["N", 0.5, 0.8333, 0.3152], ["N", 0.5, 0.3333, 0.3152], ["N", 0.6667, 0.6667, 0.3152], ["N", 0.8333, 1.0, 0.3152], ["N", 0.6667, 0.1667, 0.3152], ["N", 0.8333, 0.5, 0.3152], ["N", 0.0, 0.8333, 0.3152], ["N", 1.0, 0.3333, 0.3152], ["H", 0.3333, 1.0, 0.2963], ["H", 0.1667, 0.1667, 0.2963], ["H", 0.3333, 0.5, 0.2963], ["H", 0.5, 0.8333, 0.2963], ["H", 0.6667, 0.6667, 0.2963], ["H", 0.6667, 0.1667, 0.2963], ["H", 0.8333, 0.5, 0.2963], ["H", 0.0, 0.8333, 0.2963], ["H", 1.0, 0.3333, 0.2963], ["Ga", 0.9971, 0.5172, 0.0033], ["Ga", 0.1497, 0.815, 0.0036], ["Ga", 0.008, 0.9979, 0.9989], ["Ga", 0.1582, 0.3286, 0.9976], ["Ga", 0.3255, 0.6555, 0.9976], ["Ga", 0.3372, 0.1696, 0.9978], ["Ga", 0.5076, 0.5015, 0.997], ["Ga", 0.6718, 0.8341, 0.9978], ["Ga", 0.4931, 0.9886, 0.9964], ["Ga", 0.6756, 0.3339, 0.9991], ["Ga", 0.8488, 0.6674, 0.0048], ["Ga", 0.8324, 0.1696, 0.0063], ["N", 0.1729, 0.6644, 0.0143], ["N", 0.3259, 0.9917, 0.0094], ["N", 0.1692, 0.1681, 0.0108], ["N", 0.3332, 0.4929, 0.0099], ["N", 0.4985, 0.8259, 0.0097], ["N", 0.5061, 0.3334, 0.0104], ["N", 0.6756, 0.669, 0.0106], ["N", 0.8396, 0.0039, 0.0109], ["N", 0.6583, 0.1575, 0.0114], ["N", 0.8265, 0.4944, 0.0153], ["N", 0.0012, 0.8389, 0.0153], ["N", 0.9978, 0.3425, 0.0115], ["Ga", 0.169, 0.6667, 0.0496], ["Ga", 0.3332, 0.0001, 0.047], ["Ga", 0.1677, 0.1671, 0.0471], ["Ga", 0.3337, 0.4991, 0.0466], ["Ga", 0.4992, 0.8322, 0.0466], ["Ga", 0.5007, 0.3341, 0.0469], ["Ga", 0.6663, 0.6664, 0.0475], ["Ga", 0.8341, 0.998, 0.0481], ["Ga", 0.6631, 0.1653, 0.0483], ["Ga", 0.8317, 0.4983, 0.0502], ["Ga", 0.0005, 0.835, 0.0502], ["Ga", 0.0024, 0.336, 0.0486], ["N", 0.0, 0.5, 0.0599], ["N", 0.1667, 0.8333, 0.0599], ["N", 0.0, 0.0, 0.0599], ["N", 0.1667, 0.3333, 0.0599], ["N", 0.3333, 0.6667, 0.0599], ["N", 0.3333, 0.1667, 0.0599], ["N", 0.5, 0.5, 0.0599], ["N", 0.6667, 0.8333, 0.0599], ["N", 0.5, 0.0, 0.0599], ["N", 0.6667, 0.3333, 0.0599], ["N", 0.8333, 0.6667, 0.0599], ["N", 0.8333, 0.1667, 0.0599], ["Ga", 0.0, 0.5, 0.0961], ["Ga", 0.1667, 0.8333, 0.0961], ["Ga", 0.0, 0.0, 0.0961], ["Ga", 0.1667, 0.3333, 0.0961], ["Ga", 0.3333, 0.6667, 0.0961], ["Ga", 0.3333, 0.1667, 0.0961], ["Ga", 0.5, 0.5, 0.0961], ["Ga", 0.6667, 0.8333, 0.0961], ["Ga", 0.5, 0.0, 0.0961], ["Ga", 0.6667, 0.3333, 0.0961], ["Ga", 0.8333, 0.6667, 0.0961], ["Ga", 0.8333, 0.1667, 0.0961], ["N", 0.1667, 0.6667, 0.108], ["N", 0.3333, 1.0, 0.108], ["N", 0.1667, 0.1667, 0.108], ["N", 0.3333, 0.5, 0.108], ["N", 0.5, 0.8333, 0.108], ["N", 0.5, 0.3333, 0.108], ["N", 0.6667, 0.6667, 0.108], ["N", 0.8333, 1.0, 0.108], ["N", 0.6667, 0.1667, 0.108], ["N", 0.8333, 0.5, 0.108], ["N", 0.0, 0.8333, 0.108], ["N", 1.0, 0.3333, 0.108], ["Ga", 0.1667, 0.6667, 0.1442], ["Ga", 0.3333, 1.0, 0.1442], ["Ga", 0.1667, 0.1667, 0.1442], ["Ga", 0.3333, 0.5, 0.1442], ["Ga", 0.5, 0.8333, 0.1442], ["Ga", 0.5, 0.3333, 0.1442], ["Ga", 0.6667, 0.6667, 0.1442], ["Ga", 0.8333, 1.0, 0.1442], ["Ga", 0.6667, 0.1667, 0.1442], ["Ga", 0.8333, 0.5, 0.1442], ["Ga", 0.0, 0.8333, 0.1442], ["Ga", 1.0, 0.3333, 0.1442], ["N", 0.0, 0.5, 0.1561], ["N", 0.1667, 0.8333, 0.1561], ["N", 0.0, 0.0, 0.1561], ["N", 0.1667, 0.3333, 0.1561], ["N", 0.3333, 0.6667, 0.1561], ["N", 0.3333, 0.1667, 0.1561], ["N", 0.5, 0.5, 0.1561], ["N", 0.6667, 0.8333, 0.1561], ["N", 0.5, 0.0, 0.1561], ["N", 0.6667, 0.3333, 0.1561], ["N", 0.8333, 0.6667, 0.1561], ["N", 0.8333, 0.1667, 0.1561], ["Ga", 0.0, 0.5, 0.1923], ["Ga", 0.1667, 0.8333, 0.1923], ["Ga", 0.0, 0.0, 0.1923], ["Ga", 0.1667, 0.3333, 0.1923], ["Ga", 0.3333, 0.6667, 0.1923], ["Ga", 0.3333, 0.1667, 0.1923], ["Ga", 0.5, 0.5, 0.1923], ["Ga", 0.6667, 0.8333, 0.1923], ["Ga", 0.5, 0.0, 0.1923], ["Ga", 0.6667, 0.3333, 0.1923], ["Ga", 0.8333, 0.6667, 0.1923], ["Ga", 0.8333, 0.1667, 0.1923], ["N", 0.1667, 0.6667, 0.2041], ["N", 0.3333, 1.0, 0.2041], ["N", 0.1667, 0.1667, 0.2041], ["N", 0.3333, 0.5, 0.2041], ["N", 0.5, 0.8333, 0.2041], ["N", 0.5, 0.3333, 0.2041], ["N", 0.6667, 0.6667, 0.2041], ["N", 0.8333, 1.0, 0.2041], ["N", 0.6667, 0.1667, 0.2041], ["N", 0.8333, 0.5, 0.2041], ["N", 0.0, 0.8333, 0.2041], ["N", 1.0, 0.3333, 0.2041], ["H", 0.3333, 1.0, 0.223], ["H", 0.1667, 0.1667, 0.223], ["H", 0.3333, 0.5, 0.223], ["H", 0.5, 0.8333, 0.223], ["H", 0.6667, 0.6667, 0.223], ["H", 0.6667, 0.1667, 0.223], ["H", 0.8333, 0.5, 0.223], ["H", 0.0, 0.8333, 0.223], ["H", 1.0, 0.3333, 0.223], ["Ba", 0.0896, 0.3163, 0.6939], ["O", 0.4187, 0.7366, 0.7579], ["O", 0.9504, 0.837, 0.8446], ["Ba", 0.2155, 0.9344, 0.9473], ["Ba", 0.7457, 0.6049, 0.5779], ["Ba", 0.8973, 0.1072, 0.6352], ["Ba", 0.3687, 0.934, 0.7615], ["O", 0.4798, 0.971, 0.5564], ["O", 0.3536, 0.4842, 0.6685], ["O", 0.658, 0.4121, 0.8524], ["O", 0.9159, 0.2559, 0.9109], ["O", 0.1031, 0.7673, 0.7858], ["O", 0.6763, 0.6398, 0.788], ["O", 0.9004, 0.3869, 0.793], ["O", 0.5118, 0.2207, 0.6658], ["O", 0.9052, 0.586, 0.912], ["Ba", 0.7461, 0.3902, 0.638], ["Ba", 0.0301, 0.273, 0.8152], ["Ba", 0.747, 0.8446, 0.8225], ["O", 0.6952, 0.8499, 0.9645], ["O", 0.8683, 0.1299, 0.7266], ["Ba", 0.4443, 0.9503, 0.6392], ["O", 0.7538, 0.3539, 0.968], ["Ba", 0.1592, 0.5555, 0.7661], ["Ba", 0.5939, 0.6877, 0.6377], ["Ba", 0.8926, 0.7156, 0.7568], ["Ba", 0.9256, 0.3515, 0.581], ["Ba", 0.7866, 0.2929, 0.7529], ["Ba", 0.6769, 0.9416, 0.5791], ["O", 0.1187, 0.324, 0.6112], ["Ba", 0.2542, 0.0003, 0.6939], ["Ba", 0.0826, 0.0065, 0.577], ["O", 0.5284, 0.6252, 0.8447], ["O", 0.8079, 0.0986, 0.8412], ["Ba", 0.3742, 0.209, 0.8684], ["Ba", 0.6407, 0.1691, 0.8205], ["Ba", 0.6713, 0.1327, 0.6921], ["O", 0.1521, 0.5355, 0.7198], ["O", 0.1915, 0.2718, 0.8544], ["Ba", 0.1767, 0.5402, 0.6382], ["Ba", 0.0026, 0.4616, 0.9442], ["O", 0.6112, 0.0766, 0.7769], ["Ba", 0.4815, 0.5466, 0.7578], ["O", 0.9278, 0.3671, 0.6688], ["Ba", 0.7971, 0.6844, 0.9461], ["Ba", 0.4069, 0.7262, 0.7047], ["Ba", 0.8557, 0.3945, 0.8794], ["O", 0.8338, 0.8365, 0.5408], ["O", 0.7941, 0.6421, 0.6673], ["Ba", 0.2867, 0.5301, 0.8655], ["O", 0.4864, 0.9873, 0.9622], ["O", 0.7121, 0.1636, 0.6086], ["O", 0.5358, 0.582, 0.5513], ["O", 0.3132, 0.2055, 0.5555], ["Ba", 0.6949, 0.921, 0.7573], ["O", 0.0819, 0.0952, 0.6675], ["O", 0.5427, 0.454, 0.6087], ["O", 0.9369, 0.0089, 0.7865], ["O", 0.1086, 0.8292, 0.5515], ["Ba", 0.3207, 0.2697, 0.6437], ["O", 0.8619, 0.8669, 0.9077], ["Ba", 0.3399, 0.4329, 0.5803], ["O", 0.8372, 0.8731, 0.6089], ["Ba", 0.1367, 0.9789, 0.8124], ["Ba", 0.95, 0.1021, 0.8771], ["O", 0.4478, 0.9765, 0.7165], ["O", 0.9972, 0.6657, 0.9795], ["Ba", 0.0206, 0.8028, 0.6351], ["Ba", 0.4818, 0.7544, 0.9394], ["Ba", 0.9892, 0.5939, 0.6954], ["O", 0.3575, 0.1806, 0.9639], ["O", 0.1682, 0.536, 0.5448], ["Ba", 0.896, 0.0621, 0.943], ["Ba", 0.3173, 0.3636, 0.9394], ["O", 0.23, 0.3684, 0.7766], ["Ba", 0.2445, 0.7653, 0.5802], ["Ba", 0.5012, 0.1806, 0.5825], ["O", 0.0978, 0.2934, 0.9653], ["Ba", 0.6618, 0.6238, 0.8816], ["Ba", 0.8494, 0.8906, 0.6938], ["O", 0.2755, 0.0362, 0.9053], ["O", 0.4376, 0.5556, 0.905], ["O", 0.7077, 0.3712, 0.5562], ["Ba", 0.0769, 0.1358, 0.7511], ["O", 0.0457, 0.9145, 0.7255], ["O", 0.0138, 0.95, 0.9667], ["Ba", 0.0426, 0.8164, 0.8867], ["O", 0.8634, 0.142, 0.5529], ["O", 0.7832, 0.491, 0.728], ["Ba", 0.5673, 0.2067, 0.9396], ["O", 0.975, 0.5805, 0.6108], ["Ba", 0.5102, 0.4377, 0.8184], ["Ba", 0.9352, 0.59, 0.8206], ["O", 0.4124, 0.7353, 0.6144], ["O", 0.6305, 0.7092, 0.7205], ["O", 0.2541, 0.9758, 0.6069], ["O", 0.6615, 0.9406, 0.6656], ["O", 0.2066, 0.7938, 0.6667], ["O", 0.5302, 0.5236, 0.9634], ["Ba", 0.6064, 0.4886, 0.6964], ["O", 0.0545, 0.5178, 0.8509], ["O", 0.3875, 0.1259, 0.8269], ["O", 0.2713, 0.6289, 0.9649]]}, "structure_after_r2scan": {"lattice_angstrom": [[9.567, 5.524, 0.0], [-9.567, 5.524, 0.0], [0.0, 0.0, 54.031]], "sites_fractional": [["Ga", 0.0236, 0.5136, 0.5192], ["Ga", 0.1635, 0.8412, 0.5195], ["Ga", 0.9758, 0.9837, 0.5168], ["Ga", 0.1601, 0.3323, 0.5148], ["Ga", 0.318, 0.652, 0.5198], ["Ga", 0.3305, 0.1739, 0.5224], ["Ga", 0.5054, 0.5077, 0.5205], ["Ga", 0.6763, 0.8232, 0.5185], ["Ga", 0.4958, 0.9954, 0.5228], ["Ga", 0.6751, 0.3419, 0.5229], ["Ga", 0.8412, 0.6859, 0.5171], ["Ga", 0.8303, 0.1626, 0.5209], ["N", 0.1741, 0.6819, 0.5057], ["N", 0.3352, 0.0078, 0.5092], ["N", 0.1541, 0.1596, 0.5089], ["N", 0.3317, 0.4948, 0.5071], ["N", 0.499, 0.8234, 0.5108], ["N", 0.5029, 0.3374, 0.5095], ["N", 0.6673, 0.6602, 0.5047], ["N", 0.8231, 0.0004, 0.5052], ["N", 0.6644, 0.1676, 0.5097], ["N", 0.8468, 0.5122, 0.5102], ["N", 0.0048, 0.8399, 0.5042], ["N", 0.9946, 0.3343, 0.5072], ["Ga", 0.1676, 0.6692, 0.4706], ["Ga", 0.334, 0.0013, 0.4726], ["Ga", 0.1657, 0.1643, 0.4715], ["Ga", 0.335, 0.5008, 0.4708], ["Ga", 0.5, 0.8327, 0.4728], ["Ga", 0.501, 0.334, 0.4728], ["Ga", 0.6664, 0.6658, 0.4699], ["Ga", 0.8318, 0.0005, 0.4702], ["Ga", 0.6657, 0.1666, 0.4729], ["Ga", 0.8348, 0.5013, 0.4725], ["Ga", 0.0011, 0.8336, 0.4695], ["Ga", 0.9974, 0.3328, 0.4708], ["N", 0.0, 0.5, 0.4594], ["N", 0.1667, 0.8333, 0.4594], ["N", 0.0, 0.0, 0.4594], ["N", 0.1667, 0.3333, 0.4594], ["N", 0.3333, 0.6667, 0.4594], ["N", 0.3333, 0.1667, 0.4594], ["N", 0.5, 0.5, 0.4594], ["N", 0.6667, 0.8333, 0.4594], ["N", 0.5, 0.0, 0.4594], ["N", 0.6667, 0.3333, 0.4594], ["N", 0.8333, 0.6667, 0.4594], ["N", 0.8333, 0.1667, 0.4594], ["Ga", 0.0, 0.5, 0.4232], ["Ga", 0.1667, 0.8333, 0.4232], ["Ga", 0.0, 0.0, 0.4232], ["Ga", 0.1667, 0.3333, 0.4232], ["Ga", 0.3333, 0.6667, 0.4232], ["Ga", 0.3333, 0.1667, 0.4232], ["Ga", 0.5, 0.5, 0.4232], ["Ga", 0.6667, 0.8333, 0.4232], ["Ga", 0.5, 0.0, 0.4232], ["Ga", 0.6667, 0.3333, 0.4232], ["Ga", 0.8333, 0.6667, 0.4232], ["Ga", 0.8333, 0.1667, 0.4232], ["N", 0.1667, 0.6667, 0.4113], ["N", 0.3333, 1.0, 0.4113], ["N", 0.1667, 0.1667, 0.4113], ["N", 0.3333, 0.5, 0.4113], ["N", 0.5, 0.8333, 0.4113], ["N", 0.5, 0.3333, 0.4113], ["N", 0.6667, 0.6667, 0.4113], ["N", 0.8333, 1.0, 0.4113], ["N", 0.6667, 0.1667, 0.4113], ["N", 0.8333, 0.5, 0.4113], ["N", 0.0, 0.8333, 0.4113], ["N", 1.0, 0.3333, 0.4113], ["Ga", 0.1667, 0.6667, 0.3751], ["Ga", 0.3333, 1.0, 0.3751], ["Ga", 0.1667, 0.1667, 0.3751], ["Ga", 0.3333, 0.5, 0.3751], ["Ga", 0.5, 0.8333, 0.3751], ["Ga", 0.5, 0.3333, 0.3751], ["Ga", 0.6667, 0.6667, 0.3751], ["Ga", 0.8333, 1.0, 0.3751], ["Ga", 0.6667, 0.1667, 0.3751], ["Ga", 0.8333, 0.5, 0.3751], ["Ga", 0.0, 0.8333, 0.3751], ["Ga", 1.0, 0.3333, 0.3751], ["N", 0.0, 0.5, 0.3632], ["N", 0.1667, 0.8333, 0.3632], ["N", 0.0, 0.0, 0.3632], ["N", 0.1667, 0.3333, 0.3632], ["N", 0.3333, 0.6667, 0.3632], ["N", 0.3333, 0.1667, 0.3632], ["N", 0.5, 0.5, 0.3632], ["N", 0.6667, 0.8333, 0.3632], ["N", 0.5, 0.0, 0.3632], ["N", 0.6667, 0.3333, 0.3632], ["N", 0.8333, 0.6667, 0.3632], ["N", 0.8333, 0.1667, 0.3632], ["Ga", 0.0, 0.5, 0.327], ["Ga", 0.1667, 0.8333, 0.327], ["Ga", 0.0, 0.0, 0.327], ["Ga", 0.1667, 0.3333, 0.327], ["Ga", 0.3333, 0.6667, 0.327], ["Ga", 0.3333, 0.1667, 0.327], ["Ga", 0.5, 0.5, 0.327], ["Ga", 0.6667, 0.8333, 0.327], ["Ga", 0.5, 0.0, 0.327], ["Ga", 0.6667, 0.3333, 0.327], ["Ga", 0.8333, 0.6667, 0.327], ["Ga", 0.8333, 0.1667, 0.327], ["N", 0.1667, 0.6667, 0.3152], ["N", 0.3333, 1.0, 0.3152], ["N", 0.1667, 0.1667, 0.3152], ["N", 0.3333, 0.5, 0.3152], ["N", 0.5, 0.8333, 0.3152], ["N", 0.5, 0.3333, 0.3152], ["N", 0.6667, 0.6667, 0.3152], ["N", 0.8333, 1.0, 0.3152], ["N", 0.6667, 0.1667, 0.3152], ["N", 0.8333, 0.5, 0.3152], ["N", 0.0, 0.8333, 0.3152], ["N", 1.0, 0.3333, 0.3152], ["H", 0.3333, 1.0, 0.2963], ["H", 0.1667, 0.1667, 0.2963], ["H", 0.3333, 0.5, 0.2963], ["H", 0.5, 0.8333, 0.2963], ["H", 0.6667, 0.6667, 0.2963], ["H", 0.6667, 0.1667, 0.2963], ["H", 0.8333, 0.5, 0.2963], ["H", 0.0, 0.8333, 0.2963], ["H", 1.0, 0.3333, 0.2963], ["Ga", 0.9965, 0.5163, 0.0031], ["Ga", 0.1492, 0.8147, 0.0035], ["Ga", 0.0099, 0.9978, 0.9984], ["Ga", 0.1604, 0.3298, 0.9968], ["Ga", 0.3236, 0.6583, 0.9979], ["Ga", 0.3399, 0.1683, 0.9977], ["Ga", 0.5046, 0.5014, 0.9967], ["Ga", 0.6722, 0.8332, 0.998], ["Ga", 0.4951, 0.9879, 0.9965], ["Ga", 0.6736, 0.3341, 0.9988], ["Ga", 0.8482, 0.666, 0.0045], ["Ga", 0.8322, 0.1696, 0.0061], ["N", 0.1703, 0.6641, 0.0147], ["N", 0.3269, 0.9901, 0.0096], ["N", 0.1711, 0.1689, 0.0105], ["N", 0.332, 0.4947, 0.0099], ["N", 0.4995, 0.8255, 0.0101], ["N", 0.5058, 0.3347, 0.0105], ["N", 0.6749, 0.6672, 0.0106], ["N", 0.8408, 0.0044, 0.0108], ["N", 0.6587, 0.1585, 0.0114], ["N", 0.8263, 0.4934, 0.0153], ["N", 0.0005, 0.838, 0.0152], ["N", 0.9989, 0.342, 0.011], ["Ga", 0.1687, 0.6668, 0.0496], ["Ga", 0.3332, 0.9996, 0.0468], ["Ga", 0.1681, 0.1674, 0.0468], ["Ga", 0.3333, 0.4992, 0.0464], ["Ga", 0.4993, 0.832, 0.0466], ["Ga", 0.5008, 0.3344, 0.0468], ["Ga", 0.6663, 0.6659, 0.0473], ["Ga", 0.8345, 0.9982, 0.0479], ["Ga", 0.663, 0.1655, 0.0481], ["Ga", 0.8316, 0.4983, 0.05], ["Ga", 0.0004, 0.8349, 0.05], ["Ga", 0.0027, 0.3362, 0.0482], ["N", 0.0, 0.5, 0.0599], ["N", 0.1667, 0.8333, 0.0599], ["N", 0.0, 0.0, 0.0599], ["N", 0.1667, 0.3333, 0.0599], ["N", 0.3333, 0.6667, 0.0599], ["N", 0.3333, 0.1667, 0.0599], ["N", 0.5, 0.5, 0.0599], ["N", 0.6667, 0.8333, 0.0599], ["N", 0.5, 0.0, 0.0599], ["N", 0.6667, 0.3333, 0.0599], ["N", 0.8333, 0.6667, 0.0599], ["N", 0.8333, 0.1667, 0.0599], ["Ga", 0.0, 0.5, 0.0961], ["Ga", 0.1667, 0.8333, 0.0961], ["Ga", 0.0, 0.0, 0.0961], ["Ga", 0.1667, 0.3333, 0.0961], ["Ga", 0.3333, 0.6667, 0.0961], ["Ga", 0.3333, 0.1667, 0.0961], ["Ga", 0.5, 0.5, 0.0961], ["Ga", 0.6667, 0.8333, 0.0961], ["Ga", 0.5, 0.0, 0.0961], ["Ga", 0.6667, 0.3333, 0.0961], ["Ga", 0.8333, 0.6667, 0.0961], ["Ga", 0.8333, 0.1667, 0.0961], ["N", 0.1667, 0.6667, 0.108], ["N", 0.3333, 1.0, 0.108], ["N", 0.1667, 0.1667, 0.108], ["N", 0.3333, 0.5, 0.108], ["N", 0.5, 0.8333, 0.108], ["N", 0.5, 0.3333, 0.108], ["N", 0.6667, 0.6667, 0.108], ["N", 0.8333, 1.0, 0.108], ["N", 0.6667, 0.1667, 0.108], ["N", 0.8333, 0.5, 0.108], ["N", 0.0, 0.8333, 0.108], ["N", 1.0, 0.3333, 0.108], ["Ga", 0.1667, 0.6667, 0.1442], ["Ga", 0.3333, 1.0, 0.1442], ["Ga", 0.1667, 0.1667, 0.1442], ["Ga", 0.3333, 0.5, 0.1442], ["Ga", 0.5, 0.8333, 0.1442], ["Ga", 0.5, 0.3333, 0.1442], ["Ga", 0.6667, 0.6667, 0.1442], ["Ga", 0.8333, 1.0, 0.1442], ["Ga", 0.6667, 0.1667, 0.1442], ["Ga", 0.8333, 0.5, 0.1442], ["Ga", 0.0, 0.8333, 0.1442], ["Ga", 1.0, 0.3333, 0.1442], ["N", 0.0, 0.5, 0.1561], ["N", 0.1667, 0.8333, 0.1561], ["N", 0.0, 0.0, 0.1561], ["N", 0.1667, 0.3333, 0.1561], ["N", 0.3333, 0.6667, 0.1561], ["N", 0.3333, 0.1667, 0.1561], ["N", 0.5, 0.5, 0.1561], ["N", 0.6667, 0.8333, 0.1561], ["N", 0.5, 0.0, 0.1561], ["N", 0.6667, 0.3333, 0.1561], ["N", 0.8333, 0.6667, 0.1561], ["N", 0.8333, 0.1667, 0.1561], ["Ga", 0.0, 0.5, 0.1923], ["Ga", 0.1667, 0.8333, 0.1923], ["Ga", 0.0, 0.0, 0.1923], ["Ga", 0.1667, 0.3333, 0.1923], ["Ga", 0.3333, 0.6667, 0.1923], ["Ga", 0.3333, 0.1667, 0.1923], ["Ga", 0.5, 0.5, 0.1923], ["Ga", 0.6667, 0.8333, 0.1923], ["Ga", 0.5, 0.0, 0.1923], ["Ga", 0.6667, 0.3333, 0.1923], ["Ga", 0.8333, 0.6667, 0.1923], ["Ga", 0.8333, 0.1667, 0.1923], ["N", 0.1667, 0.6667, 0.2041], ["N", 0.3333, 1.0, 0.2041], ["N", 0.1667, 0.1667, 0.2041], ["N", 0.3333, 0.5, 0.2041], ["N", 0.5, 0.8333, 0.2041], ["N", 0.5, 0.3333, 0.2041], ["N", 0.6667, 0.6667, 0.2041], ["N", 0.8333, 1.0, 0.2041], ["N", 0.6667, 0.1667, 0.2041], ["N", 0.8333, 0.5, 0.2041], ["N", 0.0, 0.8333, 0.2041], ["N", 1.0, 0.3333, 0.2041], ["H", 0.3333, 1.0, 0.223], ["H", 0.1667, 0.1667, 0.223], ["H", 0.3333, 0.5, 0.223], ["H", 0.5, 0.8333, 0.223], ["H", 0.6667, 0.6667, 0.223], ["H", 0.6667, 0.1667, 0.223], ["H", 0.8333, 0.5, 0.223], ["H", 0.0, 0.8333, 0.223], ["H", 1.0, 0.3333, 0.223], ["Ba", 0.0766, 0.3071, 0.6946], ["O", 0.4067, 0.7308, 0.7588], ["O", 0.9277, 0.8147, 0.845], ["Ba", 0.2291, 0.9283, 0.9478], ["Ba", 0.7417, 0.6029, 0.5795], ["Ba", 0.8949, 0.1035, 0.6349], ["Ba", 0.3502, 0.9266, 0.7608], ["O", 0.4756, 0.9676, 0.5563], ["O", 0.3493, 0.4909, 0.6677], ["O", 0.632, 0.397, 0.8568], ["O", 0.8486, 0.2367, 0.9143], ["O", 0.0907, 0.7552, 0.7867], ["O", 0.6589, 0.6147, 0.7887], ["O", 0.8837, 0.3761, 0.7928], ["O", 0.503, 0.219, 0.6667], ["O", 0.9221, 0.6014, 0.9121], ["Ba", 0.7378, 0.3822, 0.6384], ["Ba", 0.0186, 0.277, 0.8179], ["Ba", 0.7284, 0.8266, 0.8206], ["O", 0.6997, 0.8462, 0.9649], ["O", 0.8588, 0.1262, 0.726], ["Ba", 0.4365, 0.9477, 0.6393], ["O", 0.7525, 0.3559, 0.9679], ["Ba", 0.1495, 0.5474, 0.7676], ["Ba", 0.5882, 0.6911, 0.6388], ["Ba", 0.8824, 0.7183, 0.7577], ["Ba", 0.9221, 0.3529, 0.5813], ["Ba", 0.7751, 0.2919, 0.7522], ["Ba", 0.6728, 0.9415, 0.5796], ["O", 0.1128, 0.3243, 0.611], ["Ba", 0.2493, 0.9991, 0.6933], ["Ba", 0.0772, 0.0001, 0.5772], ["O", 0.5038, 0.6081, 0.8445], ["O", 0.787, 0.0798, 0.8395], ["Ba", 0.3633, 0.2034, 0.869], ["Ba", 0.6256, 0.1612, 0.8193], ["Ba", 0.663, 0.1251, 0.692], ["O", 0.1423, 0.5255, 0.721], ["O", 0.163, 0.253, 0.8586], ["Ba", 0.1733, 0.5389, 0.6393], ["Ba", 0.0015, 0.4651, 0.9443], ["O", 0.594, 0.0754, 0.7757], ["Ba", 0.4699, 0.5412, 0.7576], ["O", 0.9215, 0.3648, 0.669], ["Ba", 0.8022, 0.6865, 0.9457], ["Ba", 0.3939, 0.717, 0.7047], ["Ba", 0.841, 0.3994, 0.8802], ["O", 0.834, 0.8346, 0.5412], ["O", 0.7921, 0.6466, 0.6679], ["Ba", 0.2709, 0.516, 0.8668], ["O", 0.4962, 0.9811, 0.9626], ["O", 0.7045, 0.1604, 0.6085], ["O", 0.53, 0.5858, 0.5513], ["O", 0.3074, 0.204, 0.5551], ["Ba", 0.677, 0.9174, 0.7558], ["O", 0.0752, 0.0948, 0.6672], ["O", 0.5329, 0.4422, 0.6088], ["O", 0.9142, 0.9693, 0.7839], ["O", 0.1053, 0.8236, 0.5514], ["Ba", 0.3184, 0.2721, 0.644], ["O", 0.8501, 0.8689, 0.9085], ["Ba", 0.3334, 0.431, 0.5806], ["O", 0.8334, 0.8682, 0.6085], ["Ba", 0.1193, 0.9673, 0.8129], ["Ba", 0.9134, 0.0941, 0.8775], ["O", 0.4385, 0.9679, 0.7159], ["O", 0.9943, 0.6634, 0.9793], ["Ba", 0.01, 0.7951, 0.6353], ["Ba", 0.4789, 0.7275, 0.9404], ["Ba", 0.9826, 0.5901, 0.6961], ["O", 0.3703, 0.1743, 0.9643], ["O", 0.1675, 0.5362, 0.5451], ["Ba", 0.891, 0.058, 0.9434], ["Ba", 0.3175, 0.334, 0.938], ["O", 0.2248, 0.3605, 0.7798], ["Ba", 0.2418, 0.7615, 0.5805], ["Ba", 0.4958, 0.1795, 0.5827], ["O", 0.1064, 0.2985, 0.9642], ["Ba", 0.6492, 0.6178, 0.8797], ["Ba", 0.8466, 0.8892, 0.6944], ["O", 0.2799, 0.0396, 0.9068], ["O", 0.4241, 0.5352, 0.905], ["O", 0.7036, 0.3699, 0.5562], ["Ba", 0.0642, 0.1303, 0.7525], ["O", 0.049, 0.9216, 0.726], ["O", 0.0212, 0.9522, 0.9663], ["Ba", 0.0357, 0.8325, 0.8879], ["O", 0.8621, 0.1417, 0.5531], ["O", 0.7747, 0.4911, 0.7275], ["Ba", 0.5932, 0.1907, 0.9372], ["O", 0.9533, 0.5739, 0.6099], ["Ba", 0.4795, 0.4168, 0.8175], ["Ba", 0.9209, 0.5795, 0.8201], ["O", 0.4069, 0.7345, 0.6144], ["O", 0.6216, 0.7075, 0.7209], ["O", 0.2494, 0.9712, 0.6068], ["O", 0.6573, 0.9358, 0.6645], ["O", 0.1993, 0.7856, 0.6662], ["O", 0.5178, 0.5244, 0.9632], ["Ba", 0.6019, 0.4901, 0.6964], ["O", 0.03, 0.4758, 0.8484], ["O", 0.3729, 0.1269, 0.8256], ["O", 0.2661, 0.6436, 0.9657]]}, "definitions": "The barrier for holes is the channel's valence edge less the insulator's, and that for electrons is the insulator's conduction edge less the channel's. By our own rule, the glass's valence edge passes over one filled level for every 20 anions, which in oxides usually puts it 0.2 to 0.7 eV under the highest, and with nitrogen can put it further. Its conduction edge passes over up to as many empty levels that are spread over fewer than ten atoms.", "run_times": ["r²SCAN and HSE06 on the channel's crystal (4 atoms): 11 s on 16 vCPUs (Intel Xeon).", "melt, quench and vibrations of the glass with PET-MAD, 6 runs (88 atoms): 935 to 1,506 s each on 4 vCPUs (AMD EPYC).", "r²SCAN relaxation of the glass in the DFT code, 6 runs (88 atoms): 201 to 2,735 s each on 16 vCPUs (AMD EPYC, Intel Xeon).", "levels of the glass in the DFT code, once with HSE06 and twice with dielectric-dependent PBE0, 6 runs (88 atoms): 299 to 526 s each on 16 vCPUs (AMD EPYC, Intel Xeon).", "melt and quench of the insulator on the channel with PET-MAD, 10 runs (271 atoms): 579 to 2,046 s each on 16 vCPUs (AMD EPYC, Intel Xeon).", "r²SCAN relaxation of the stack in the DFT code, 10 runs (361 atoms): 545 to 1,443 s each on 16 vCPUs (AMD EPYC, Intel Xeon)."]}